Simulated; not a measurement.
{"formula": "Zr3Co2Sn3", "space_group": "Cmcm", "property": "orbital make-up of the electronic states", "method": {"name": "r²SCAN, with Löwdin's projections of the states", "program": "our DFT code", "known_error": "In our tests on 61 crystals, our DFT code and VASP agreed within 0.05 eV on a centre and 1 point on a share nine times in ten, but another choice of orbitals often changes a share by 10 to 60% of itself, and typically moves a centre by 0.1 eV, or by 0.3 for an early metal's d and 0.7 for a metal's p."}, "notes": ["Our DFT code projects the states on free atoms' orbitals, made orthogonal by Löwdin's method, and our own script averages over energy, so counts and shares are approximate.", "A shell's centre is the mean energy of the middle 80% of its filled states, over all its element's atoms, and its marks are the means around their 10% and 90% points. Its count includes its share of the bonds, so a formally empty shell has one too.", "Energies are from the Fermi level, and states are counted down to −12 eV, or −17 for Zr 4d, Sn 5s and Sn 5p. A shell may have gaps between its marks, so its centre is a mean and needn't be a level. Weight in a distant band can pull a mark far out, and the centre too.", "Densities of states are of both spins, and are converged to about 5%, except beside narrow peaks and in dips. Those at the Fermi level are averaged over about 0.1 eV, so beside a steep edge they take in its tail.", "The rest of the states lies in shells that aren't named, such as most elements' outer s, or in no orbital, as between the atoms. Most metals' empty p shells aren't projected on, so their neighbours' counts and shares take in part of that weight.", "These states are calculated without spin–orbit coupling, which would split Sn 5p.", "The remaining notes are on the crystal's structure and ground state.", "r²SCAN puts the magnetic metals Cr, Fe and Co too low in energy beside many of their compounds, so one that has been made can seem unstable, most of all where that element is among its competing phases.", "r²SCAN can give a metal moments that are too large, or that the real one lacks, and can choose the wrong order."], "values": {"filled_shells": {"Zr 4d": {"electrons_per_atom": 3.1, "centre_eV": -2.05, "lower_mark_eV": -5.5, "upper_mark_eV": -0.4}, "Co 3d": {"electrons_per_atom": 7.9, "centre_eV": -2.03, "lower_mark_eV": -3.4, "upper_mark_eV": -0.8}, "Sn 5s": {"electrons_per_atom": 1.3, "centre_eV": -8.17, "lower_mark_eV": -10.0, "upper_mark_eV": -4.3}, "Sn 5p": {"electrons_per_atom": 3.0, "centre_eV": -3.23, "lower_mark_eV": -6.0, "upper_mark_eV": -1.2}}, "states_at_the_fermi_level_per_eV_per_atom": 0.77, "mean_states_per_eV_per_atom_in_ranges_from_the_fermi_level": {"−1.5 to 0 eV": 0.92, "−0.3 to 0 eV": 0.58, "0 to 0.3 eV": 0.64, "0 to 1.5 eV": 0.66}, "shares_at_the_fermi_level_percent": {"Zr 4d": 50, "Co 3d": 33, "Sn 5p": 9, "Sn 5s": 1, "the rest": 7}, "states_at_the_fermi_level_per_eV_per_atom_of_its_element": {"Zr 4d": 1.03, "Co 3d": 1.02, "Sn 5s": 0.019, "Sn 5p": 0.17}}, "structure": {"cell": {"a": 4.233, "b": 10.313, "c": 14.167}, "sites": [["Zr", "4c", 0, 0.1568, 0.25], ["Zr", "8f", 0, 0.4339, 0.1115], ["Co", "8f", 0, 0.3004, 0.6176], ["Sn", "4c", 0, 0.8684, 0.25], ["Sn", "8f", 0, 0.1368, 0.0353]], "relaxed_in": "r²SCAN", "starting_structure": "a guess, made by putting other elements into another crystal's structure, and relaxing or resizing it with learned potentials"}, "ground_state": {"method": "r²SCAN", "program": "our DFT code", "energy_above_hull_meV_per_atom": 94, "magnetic_order": "antiferromagnetic"}, "notes_on_the_results": {"notes": ["Within 1.5 eV of the Fermi level the density of states, per eV and atom and averaged over about 0.1 eV, is highest (1.47) at −1.35 eV. Within 1.5 eV of the Fermi level it is lowest (0.44) at −0.30 eV."]}, "run_times": {"this_property": ["Our DFT code, r²SCAN single point with density of states (32 atoms, 108 k-points, 560-point k-mesh for the density of states, spin-polarised): 17 min on 16 vCPUs (Intel Xeon)."]}}